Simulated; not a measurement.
{"formula": "ScRu3Ga2", "space_group": "P-3m1", "property": "Mössbauer parameters", "of": {"nucleus": "99Ru"}, "method": {"name": "r²SCAN", "program": "dft", "known_error": "In our tests its isomer shifts missed 11 measured ones by 0.06 mm/s on average, of a range of 1.9."}, "notes": ["The parameters are for atoms at rest. Velocities are for the γ ray of 89.4 keV. The coupling is eQVzz, for the excited level's tabulated quadrupole moment Q of +231 mb (Stone, IAEA, INDC(NDS)-0833, 2021). A site's number counts its element's sites in the structure's order.", "The isomer shift is against Ru metal, from the density at the nucleus by a straight line that is fitted to the measured shifts of 11 sites. Four of those are complex ions, which we calculated in salts of our own choice. We haven't compared this nucleus's calculated couplings with measured ones."], "caution": "The crystal's structure or ground state is in some doubt; see the notes after the results.", "values": {"sites": {"Ru1": {"isomer_shift_mm_per_s": -0.47, "quadrupole_coupling_mm_per_s": 0.17, "Vzz_1e21_V_per_m2": 2.22, "asymmetry": 0, "Vzz_axis": "along c (towards a neighbouring Sc)"}, "Ru2": {"isomer_shift_mm_per_s": -0.49, "quadrupole_coupling_mm_per_s": 0.28, "Vzz_1e21_V_per_m2": 3.68, "asymmetry": 0, "Vzz_axis": "along c (towards a neighbouring Ga)"}}, "mean_isomer_shift_mm_per_s": -0.48}, "structure": {"cell": {"a": 4.356, "c": 5.237}, "sites": [["Sc", "1a", 0, 0, 0], ["Ru", "1b", 0, 0, 0.5], ["Ru", "2d", "1/3", "2/3", 0.1937], ["Ga", "2d", "1/3", "2/3", 0.6893]], "relaxed_in": "r²SCAN", "starting_structure": "a guess, made by putting other elements into another crystal's structure, and relaxing or resizing it with learned potentials"}, "ground_state": {"method": "r²SCAN", "program": "dft", "energy_above_hull_meV_per_atom": 0, "magnetic_order": "none"}, "notes_on_the_results": {"notes": ["By Löwdin's projections, Ru1's d orbitals hold 7.43 electrons, and dxy + dx²−y² − (dxz + dyz)/2 − dz² is −0.20, with z along the axis of Vzz; Ru2's d orbitals hold 7.53 electrons, and dxy + dx²−y² − (dxz + dyz)/2 − dz² is +0.13, with z along the axis of Vzz. These counts move charge from anions to cations, so they compare only between sites with like neighbours, and to about 0.03 electron. A positive imbalance makes Vzz more positive, but uneven p orbitals, which aren't counted, often outweigh it.", "The remaining notes are on the crystal's structure and ground state.", "Learned potentials relaxed some other structures of this formula and put them higher, and DFT didn't calculate them, so one may still be lower."]}, "run_times": {"this_property": ["r²SCAN single point with electric field gradients (6 atoms, 5,808 k-points): 14 s on 16 vCPUs (AMD EPYC).", "r²SCAN single point with electric field gradients (6 atoms, 2,304 k-points): 14 s on 4 vCPUs (AMD EPYC).", "r²SCAN single point (6 atoms, 1,152 k-points): 14 s on 4 vCPUs (AMD EPYC).", "Together these used 5.6 vCPU-minutes."]}}